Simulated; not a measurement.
{"formula": "YRhSb", "space_group": "Pnma", "property": "orbital make-up of the electronic states", "method": {"name": "r²SCAN, with Löwdin's projections of the states", "program": "our DFT code", "known_error": "In our tests on 61 crystals, our DFT code and VASP agreed within 0.05 eV on a centre and 1 point on a share nine times in ten, but another choice of orbitals often changes a share by 10 to 60% of itself, and typically moves a centre by 0.1 eV, or by 0.3 for an early metal's d and 0.7 for a metal's p."}, "notes": ["Our DFT code projects the states on free atoms' orbitals, made orthogonal by Löwdin's method, and our own script averages over energy, so counts and shares are approximate.", "A shell's centre is the mean energy of the middle 80% of its filled states, over all its element's atoms, and its marks are the means around their 10% and 90% points. Its count includes its share of the bonds, so a formally empty shell has one too.", "Energies are from the Fermi level, and states are counted down to −12 eV, or −17 for Y 4d, Sb 5s and Sb 5p. A shell may have gaps between its marks, so its centre is a mean and needn't be a level. Weight in a distant band can pull a mark far out, and the centre too.", "Densities of states are of both spins, and are converged to about 5%, except beside narrow peaks and in dips. Those at the Fermi level are averaged over about 0.1 eV, so beside a steep edge they take in its tail.", "The rest of the states lies in shells that aren't named, such as most elements' outer s, or in no orbital, as between the atoms. Most metals' empty p shells aren't projected on, so their neighbours' counts and shares take in part of that weight.", "The d shell of Y is wide enough to take in part of the neighbours' states, so its weight in the filled states and at the Fermi level can be too high.", "These states are calculated without spin–orbit coupling, which would split Sb 5p."], "structure": {"cell": {"a": 7.175, "b": 4.531, "c": 7.824}, "sites": [["Y", "4c", 0.009, 0.25, 0.2021], ["Rh", "4c", 0.3061, 0.25, 0.9174], ["Sb", "4c", 0.1947, 0.25, 0.5917]], "relaxed_in": "r²SCAN", "starting_structure": "a calculated one from the Open Quantum Materials Database"}, "values": {"filled_shells": {"Y 4d": {"electrons_per_atom": 2.1, "centre_eV": -2.51, "lower_mark_eV": null, "upper_mark_eV": -0.4}, "Rh 4d": {"electrons_per_atom": 8.5, "centre_eV": -2.41, "lower_mark_eV": -4.3, "upper_mark_eV": -1.0}, "Sb 5s": {"electrons_per_atom": 1.4, "centre_eV": -10.23, "lower_mark_eV": -10.8, "upper_mark_eV": -7.4}, "Sb 5p": {"electrons_per_atom": 3.5, "centre_eV": -3.65, "lower_mark_eV": -5.3, "upper_mark_eV": -0.8}}, "states_at_the_fermi_level_per_eV_per_atom": 0.45, "mean_states_per_eV_per_atom_in_ranges_from_the_fermi_level": {"−1.5 to 0 eV": 0.73, "−0.3 to 0 eV": 0.52, "0 to 0.3 eV": 0.4, "0 to 1.5 eV": 0.46}, "shares_at_the_fermi_level_percent": {"Rh 4d": 38, "Y 4d": 32, "Sb 5p": 23, "Sb 5s": 1, "the rest": 7}, "states_at_the_fermi_level_per_eV_per_atom_of_its_element": {"Y 4d": 0.43, "Rh 4d": 0.51, "Sb 5s": 0.02, "Sb 5p": 0.31}}, "ground_state": {"method": "r²SCAN", "program": "our DFT code", "energy_above_hull_meV_per_atom": 0, "magnetic_order": "none"}, "notes_on_the_results": {"notes": ["Part of Y 4d lies far down, among the s bands, which pull its lower mark down to −7.3 eV, so that isn't given as a value.", "Within 1.5 eV of the Fermi level the density of states, per eV and atom and averaged over about 0.1 eV, is highest (1.07) at +1.10 eV. It stays above half of that from +0.98 to +1.38 eV. Within 1.5 eV of the Fermi level it is lowest (0.25) at +0.80 eV."]}, "run_times": {"this_property": ["Our DFT code, r²SCAN single point with density of states (12 atoms, 200 k-points, 1,215-point k-mesh for the density of states): 38 s on 16 vCPUs (AMD EPYC)."]}}